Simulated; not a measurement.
{"material": "amorphous SiO₂/largely crystalline HfO₂ with an oxide layer of 50% Ce and 50% Mg", "family": "dipole layers between amorphous silica and largely crystalline hafnia", "design": {"dopant": "Ce", "codopant": "Mg", "share": 50}, "added_cations_1e14_per_cm2": {"Ce": 3.63, "Mg": 3.63}, "method": "Learned potentials made this structure. NEP89 quenched the two films, and PET-MAD relaxed them, and then, with every mass set to 25 u, melted the middle of the stack at 5000 K, held it at 3200 K for 4.5 ps, cooled it to 1400 K in 9 ps and then to 100 K, and relaxed it. r²SCAN at 500 eV (PAW, Γ point, dipole correction) then relaxed it for up to 12 steps, towards 0.12 eV/Å. Atoms tagged 0 stayed where the potentials put them, and those tagged 2 moved as one body. The undoped stacks' and crystalline oxides' values were calculated beforehand in the DFT code, with the same PAW files. A threshold shift is the vacuum step of a blank, which is the same stack with a layer of HfO₂, less this stack's.", "check_against_measurements": "This method missed its check: for six elements, differences between mean shifts were 0.32 V off, where 0.25 was allowed and predicting no change gives 0.44. That supports a large change's direction, and not its size. The other quantities are unchecked. No measured shift was compared for Ce.", "limits": "There is no silicon channel, gate metal or fixed charge, and the layer was put at the interface by hand. The potentials have no explicit long-range electrostatics. PET-MAD's energies favour large dipoles more than r²SCAN's do, so it probably exaggerates differences between layers. The slab's free faces can set its gap. The melt's height is fixed by an assumed volume for each oxide, which the added thickness mostly repeats.", "note": "This is one small glass. Its step scatters from glass to glass by 0.6 to 1.2 V, depending on the layer, so only the mean of many is a prediction. A state's shares are as the DFT code divides it among the atoms, and another division would give other shares.", "zero_of_the_shifts": "The blank only adds HfO₂ to HfO₂, which should shift nothing, yet its vacuum step lies 0.26 ± 0.05 V from that of the stack with no layer, for an unknown cause. So the zero of these shifts is unsure by about that much, and those from the blank were mostly more negative than the measured ones.", "threshold_shift_of_all_cells_V": {"mean": -0.422, "standard_error": 0.064, "cells": 125, "mean_from_the_stack_with_no_layer": -0.147}, "r2SCAN": {"vacuum_step_hafnia_less_silica_eV": -0.407, "slab_gap_eV": 1.047, "highest_filled_state_shares": {"Si": 0.0, "O": 0.95, "Hf": 0.05, "Mg": 0.0, "Ce": 0.0}, "lowest_empty_state_shares": {"Si": 0.0, "O": 0.04, "Hf": 0.0, "Mg": 0.0, "Ce": 0.96}, "threshold_shift_V": -0.444, "largest_force_left_eV_per_angstrom": 0.696, "dopants": {"Ce": {"effective_coordination_number": 4.34, "oxygen_bond_angstrom": 2.194, "share_of_its_oxygens_on_Si": 0.44, "share_of_its_oxygens_on_Hf": 0.61}, "Mg": {"effective_coordination_number": 4.17, "oxygen_bond_angstrom": 1.997, "share_of_its_oxygens_on_Si": 0.75, "share_of_its_oxygens_on_Hf": 0.31}}, "Si_O_Si_bridges": 38, "oxygens_on_one_Si": 20, "O_O_bonds": 0}, "structure_from_the_learned_potentials": {"cell_angstrom": [10.5, 10.5, 29.0], "elements": "Si O Si O O O O O O Si O O O O Si Si O Si O Si O O O O Si O Si Si O O Si O O Si Si Si O O O Si O Si O O O Si Si Si Si O O O O O O O O O O O Si Si O O Si O O Si O O O O O O O Hf Hf O O Hf O O O Hf O O Hf O Hf O O Hf O Hf O O Hf Hf O O Hf O O Hf O O O O Hf Hf Hf O O O O O Hf O Hf O O O O O O O O Hf Hf O O O Hf Hf Hf O O O O O O Hf Hf O O Mg O O O O O O O Mg O O O Mg O Ce Ce Ce Ce Mg", "tags": "00010100001101010001111001111001111101100101001000011001000111011110001111212111112121212121211111221211212122221112212222211211122122121222122211111111111111111111", "positions_angstrom": [[9.522, 5.212, 6.567], [1.116, 10.161, 7.778], [8.882, 2.516, 6.56], [2.046, 3.519, 12.608], [2.77, 6.05, 5.735], [7.454, 3.285, 13.565], [8.828, 3.955, 5.783], [6.67, 3.954, 9.133], [2.35, 8.626, 5.853], [1.227, 9.735, 6.188], [0.477, 6.74, 14.904], [7.34, 6.091, 11.681], [7.623, 1.512, 6.293], [4.159, 8.262, 10.187], [9.323, 7.994, 6.507], [3.445, 4.577, 9.288], [2.025, 3.406, 5.472], [4.542, 7.228, 9.018], [2.175, 1.933, 7.523], [2.652, 4.946, 12.087], [8.342, 1.155, 10.806], [0.972, 1.62, 9.897], [9.756, 5.983, 12.675], [5.944, 7.46, 8.199], [6.15, 8.318, 6.819], [2.356, 4.862, 10.447], [8.887, 5.896, 11.275], [10.337, 8.226, 9.565], [2.963, 0.122, 9.403], [8.635, 5.38, 7.935], [1.447, 2.0, 6.066], [6.851, 9.443, 10.471], [6.481, 0.216, 13.189], [0.187, 9.989, 13.654], [8.282, 2.896, 14.897], [0.486, 6.87, 13.287], [1.71, 0.561, 5.345], [4.12, 3.121, 9.52], [4.603, 9.74, 16.131], [3.375, 7.465, 6.303], [9.518, 6.581, 5.725], [7.62, 10.388, 14.306], [7.717, 8.217, 6.399], [4.57, 5.716, 9.514], [3.365, 7.484, 7.928], [2.111, 4.739, 6.448], [3.518, 9.243, 17.212], [8.258, 4.146, 8.91], [6.875, 0.624, 7.459], [3.033, 4.495, 7.744], [9.944, 7.774, 8.013], [2.046, 4.388, 15.644], [7.698, 1.304, 15.2], [5.924, 9.937, 6.912], [8.842, 2.826, 8.158], [1.432, 8.488, 10.024], [4.935, 7.755, 5.848], [0.576, 4.932, 6.947], [10.242, 9.147, 5.819], [9.627, 9.612, 10.107], [8.072, 10.274, 9.953], [5.704, 2.678, 9.546], [5.98, 1.523, 8.452], [9.668, 7.034, 10.41], [2.86, 9.268, 10.339], [5.657, 2.096, 11.052], [7.221, 9.094, 15.179], [1.67, 0.915, 8.675], [10.326, 1.927, 6.188], [8.086, 10.448, 8.305], [8.937, 4.507, 10.368], [0.444, 8.489, 13.02], [3.963, 8.33, 18.448], [3.686, 1.61, 13.667], [1.355, 4.399, 23.651], [3.052, 1.32, 19.435], [8.36, 5.844, 22.12], [8.306, 0.99, 19.873], [6.775, 1.087, 17.695], [3.102, 6.874, 19.428], [6.469, 9.045, 18.496], [1.277, 0.666, 20.091], [6.603, 2.009, 21.645], [10.3, 1.973, 19.46], [1.348, 1.956, 23.588], [4.234, 5.031, 12.395], [3.104, 3.252, 23.227], [1.322, 6.064, 20.033], [6.605, 3.259, 23.231], [1.826, 2.826, 18.738], [4.858, 9.65, 23.647], [3.068, 3.658, 17.296], [10.102, 7.251, 21.63], [8.166, 4.672, 18.084], [4.809, 3.467, 16.046], [2.699, 1.939, 16.185], [8.118, 10.07, 18.271], [6.74, 7.35, 19.423], [6.608, 9.978, 21.834], [8.361, 9.656, 23.645], [6.333, 1.974, 19.406], [3.108, 4.723, 21.835], [2.305, 8.439, 16.422], [0.679, 9.694, 17.155], [10.104, 9.978, 21.823], [3.362, 9.907, 11.759], [3.103, 2.002, 21.639], [0.829, 0.657, 12.696], [4.858, 0.593, 22.125], [10.108, 8.505, 23.213], [1.356, 0.59, 22.112], [10.096, 2.005, 21.633], [4.083, 6.713, 15.055], [4.919, 6.26, 19.966], [8.316, 5.984, 19.952], [8.356, 1.963, 23.597], [4.858, 5.841, 22.124], [10.086, 0.707, 17.92], [3.109, 8.504, 23.217], [6.618, 7.257, 21.638], [3.111, 7.25, 21.635], [3.11, 9.974, 21.827], [4.852, 4.402, 23.655], [0.946, 8.382, 18.682], [6.984, 6.381, 14.727], [1.357, 7.208, 23.583], [4.864, 0.682, 20.078], [2.39, 6.411, 15.818], [10.109, 7.107, 19.427], [8.367, 7.213, 23.595], [6.607, 4.729, 21.842], [9.063, 10.186, 13.564], [8.356, 0.597, 22.119], [1.357, 5.836, 22.116], [5.909, 6.022, 13.065], [4.851, 1.959, 23.601], [6.706, 3.82, 19.056], [4.863, 7.209, 23.593], [8.357, 4.407, 23.652], [10.106, 4.723, 21.831], [2.94, 5.719, 17.725], [6.613, 8.506, 23.223], [10.103, 3.253, 23.223], [1.359, 9.65, 23.638], [7.084, 6.467, 17.626], [5.4, 8.219, 14.983], [9.89, 2.723, 14.638], [2.671, 10.489, 17.882], [5.435, 7.858, 13.007], [4.419, 2.453, 18.361], [9.634, 3.657, 18.881], [8.089, 3.857, 16.204], [1.876, 6.238, 12.715], [10.226, 0.913, 11.11], [9.675, 6.222, 17.612], [0.719, 10.319, 15.146], [9.292, 8.984, 16.898], [5.549, 9.369, 11.863], [8.637, 8.535, 19.568], [1.465, 2.416, 14.584], [5.122, 1.56, 15.932], [3.303, 1.662, 11.745], [8.492, 7.102, 15.935], [7.143, 1.874, 12.237]]}, "structure_after_r2SCAN": {"cell_angstrom": [10.5, 10.5, 29.0], "elements": "Si O Si O O O O O O Si O O O O Si Si O Si O Si O O O O Si O Si Si O O Si O O Si Si Si O O O Si O Si O O O Si Si Si Si O O O O O O O O O O O Si Si O O Si O O Si O O O O O O O Hf Hf O O Hf O O O Hf O O Hf O Hf O O Hf O Hf O O Hf Hf O O Hf O O Hf O O O O Hf Hf Hf O O O O O Hf O Hf O O O O O O O O Hf Hf O O O Hf Hf Hf O O O O O O Hf Hf O O Mg O O O O O O O Mg O O O Mg O Ce Ce Ce Ce Mg", "tags": "00010100001101010001111001111001111101100101001000011001000111011110001111212111112121212121211111221211212122221112212222211211122122121222122211111111111111111111", "positions_angstrom": [[9.522, 5.212, 6.567], [1.116, 10.161, 7.778], [8.882, 2.516, 6.56], [2.057, 3.15, 12.423], [2.77, 6.05, 5.735], [7.597, 3.043, 13.415], [8.828, 3.955, 5.783], [6.67, 3.954, 9.133], [2.35, 8.626, 5.853], [1.227, 9.735, 6.188], [0.477, 6.152, 14.886], [7.261, 5.968, 11.752], [7.623, 1.512, 6.293], [4.15, 8.238, 10.196], [9.323, 7.994, 6.507], [3.436, 4.563, 9.279], [2.025, 3.406, 5.472], [4.542, 7.228, 9.018], [2.175, 1.933, 7.523], [2.632, 4.62, 12.01], [8.344, 1.071, 10.791], [1.002, 1.586, 9.928], [9.721, 5.672, 12.647], [5.944, 7.46, 8.199], [6.15, 8.318, 6.819], [2.287, 4.762, 10.392], [8.786, 5.796, 11.295], [10.286, 8.132, 9.593], [2.95, 0.06, 9.388], [8.635, 5.38, 7.935], [1.447, 2.0, 6.066], [6.79, 9.416, 10.453], [6.478, 0.026, 13.176], [0.109, 9.526, 13.549], [8.427, 2.527, 14.679], [0.475, 6.46, 13.3], [1.71, 0.561, 5.345], [4.142, 3.12, 9.493], [4.374, 9.167, 16.073], [3.375, 7.465, 6.303], [9.518, 6.581, 5.725], [7.652, 10.096, 14.225], [7.717, 8.217, 6.399], [4.538, 5.717, 9.525], [3.365, 7.484, 7.928], [2.111, 4.739, 6.448], [3.281, 8.621, 17.115], [8.258, 4.146, 8.91], [6.875, 0.624, 7.459], [3.033, 4.495, 7.744], [9.944, 7.774, 8.013], [2.198, 3.741, 15.363], [7.936, 1.0, 15.04], [5.924, 9.937, 6.912], [8.842, 2.826, 8.158], [1.397, 8.393, 10.009], [4.935, 7.755, 5.848], [0.576, 4.932, 6.947], [10.242, 9.147, 5.819], [9.592, 9.527, 10.106], [8.051, 10.2, 9.944], [5.72, 2.684, 9.524], [5.98, 1.523, 8.452], [9.581, 6.965, 10.452], [2.804, 9.194, 10.324], [5.668, 2.038, 11.002], [7.085, 9.15, 15.398], [1.67, 0.915, 8.675], [10.326, 1.927, 6.188], [8.086, 10.448, 8.305], [8.918, 4.446, 10.36], [0.512, 8.046, 12.983], [3.665, 7.748, 18.414], [3.761, 1.305, 13.479], [0.996, 3.436, 23.375], [2.744, 0.663, 19.157], [8.001, 4.881, 21.845], [7.877, -0.161, 19.623], [6.59, 0.154, 17.392], [2.761, 6.151, 19.188], [6.187, 7.704, 17.489], [0.955, -0.087, 19.767], [6.244, 1.045, 21.369], [9.683, 0.702, 19.262], [0.989, 0.993, 23.312], [4.219, 4.71, 12.236], [2.744, 2.288, 22.951], [1.029, 5.197, 19.759], [6.246, 2.295, 22.955], [2.029, 2.364, 18.486], [4.499, 8.687, 23.371], [3.248, 3.022, 17.089], [9.742, 6.288, 21.354], [8.065, 3.66, 18.109], [5.029, 2.781, 15.891], [2.807, 1.306, 15.973], [7.725, 8.953, 17.512], [6.427, 6.319, 18.972], [6.249, 9.015, 21.558], [8.002, 8.693, 23.369], [6.061, 0.91, 19.168], [2.749, 3.759, 21.559], [2.246, 7.679, 16.217], [0.438, 8.712, 16.851], [9.745, 9.014, 21.548], [3.265, 9.817, 11.748], [2.744, 1.038, 21.363], [0.7, 0.254, 12.654], [4.499, -0.37, 21.849], [9.749, 7.542, 22.937], [0.996, -0.373, 21.836], [9.737, 1.042, 21.358], [4.298, 6.04, 14.822], [4.577, 5.381, 19.642], [8.061, 5.027, 19.713], [7.997, 1.0, 23.321], [4.499, 4.878, 21.848], [9.654, -0.455, 17.618], [2.75, 7.54, 22.941], [6.259, 6.293, 21.363], [2.752, 6.287, 21.359], [2.751, 9.011, 21.551], [4.493, 3.439, 23.379], [0.769, 7.495, 18.492], [6.976, 6.228, 14.688], [0.998, 6.245, 23.307], [4.478, -0.238, 19.796], [2.544, 5.737, 15.515], [9.848, 6.308, 19.242], [8.008, 6.249, 23.32], [6.248, 3.766, 21.566], [8.97, 9.565, 13.441], [7.996, -0.366, 21.843], [0.998, 4.873, 21.841], [5.702, 5.889, 13.129], [4.492, 0.996, 23.325], [6.608, 2.738, 18.956], [4.504, 6.246, 23.318], [7.998, 3.444, 23.376], [9.747, 3.76, 21.555], [2.937, 5.103, 17.407], [6.254, 7.543, 22.947], [9.744, 2.289, 22.947], [1.0, 8.687, 23.362], [6.938, 5.256, 17.406], [5.649, 7.74, 15.354], [10.024, 2.461, 14.386], [2.265, 9.799, 17.622], [5.377, 7.748, 13.143], [4.381, 1.5, 18.025], [9.557, 2.426, 18.481], [8.211, 3.422, 16.016], [1.914, 5.83, 12.836], [10.225, 0.863, 11.105], [9.623, 5.181, 17.568], [0.622, 9.796, 15.05], [9.193, 7.803, 16.431], [5.523, 9.168, 11.893], [8.18, 7.572, 19.07], [1.537, 1.827, 14.438], [5.139, 0.837, 15.717], [3.442, 1.538, 11.576], [8.655, 5.736, 15.75], [7.114, 1.666, 12.184]]}, "run_times": ["melt and quench of 2 cells with the learned potential PET-MAD, 64 runs (164 atoms): 2,116 to 5,305 s each on 4 vCPUs (AMD EPYC, Intel Xeon).", "r²SCAN relaxation, 128 runs (164 atoms): 418 to 20,547 s each on 16 vCPUs (AMD EPYC, Intel Xeon).", "HSE06 single point, 4 runs (164 atoms): 503 to 865 s each on 16 vCPUs (AMD EPYC, Intel Xeon)."]}